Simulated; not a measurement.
{"formula": "Np(HPO3)2", "space_group": "P-3m1", "property": "magnetic ground state among collinear orders", "method": {"name": "r²SCAN+rVV10", "program": "dft", "known_error": "On compounds of Ce, Yb and the actinides in our tests, it told rightly whether a magnet has a net moment or is an antiferromagnet in 29 of 41, and gave moments to 30 of 43 that have no magnetic order."}, "notes": ["The moments are spins alone, and a site's is that within a sphere whose radius is about 0.4 of its atom's shortest bond.", "A partly filled 5f shell has several states in r²SCAN, and a calculation can end in one that is up to 0.1 eV per atom above the lowest, with another gap and another ranking of the magnetic orders.", "The moments on neptunium are the spins alone, without the orbital moment, which opposes the spin and is usually as large or larger. The real moments on neptunium, and their order, may be quite different, or they may vanish.", "r²SCAN puts the filled 5f levels of neptunium too high and the empty ones too low, so the real gap may be much wider than r²SCAN's, as it was by 1.5 to 2 eV in our tests of three dioxides."], "caution": "Some of these results are doubtful; see the notes after them.", "values": {"magnetic_order": "ferromagnetic", "kind_of_order_is_decided_in_this_method": false, "net_moment_μB_per_formula_unit": 3.0, "magnetisation_T": 0.24, "site_moments_μB": {"Np": 2.6}, "list_of_orders": [{"order": "spins opposed in all of the Np–Np pairs at 5.24 Å and none at 5.71 Å", "energy_meV_per_magnetic_atom": -0.1}, {"order": "parallel spins", "energy_meV_per_magnetic_atom": 0}, {"order": "spins opposed in all of the Np–Np pairs at 5.24 Å and 2/3 at 5.71 Å", "energy_meV_per_magnetic_atom": 0.2}, {"order": "spins opposed in none of the Np–Np pairs at 5.24 Å and 2/3 at 5.71 Å", "energy_meV_per_magnetic_atom": 0.8}]}, "structure": {"cell": {"a": 5.715, "c": 5.236}, "sites": [["Np", "1a", 0, 0, 0], ["H", "2d", "1/3", "2/3", 0.5902], ["P", "2d", "1/3", "2/3", 0.3232], ["O", "6i", 0.1859, 0.8141, 0.2386]], "relaxed_in": "r²SCAN+rVV10", "starting_structure": "a calculated one, made by putting other elements into a structure from the Materials Project or the Crystallography Open Database and relaxing it with the learned potential PET-OMat"}, "ground_state": {"method": "r²SCAN+rVV10", "program": "dft", "energy_above_hull_meV_per_atom": null}, "notes_on_the_results": {"notes": ["By their coarse meshes of k-points, the list's energies can be several meV off.", "The lowest orders that were compared lie within 1 meV per magnetic atom of each other, so in this method the crystal would order only below about 10 K, if at all, unless other pairs of spins couple more strongly.", "The magnetic order is undecided, since the lowest states are too close to rank with confidence. One of them has opposed spins and no net moment, and the values are for another.", "No state is clearly lower than this one, of those found from five collinear starts. The list's distances and energies, per Np, are from rougher runs with fewer k-points, on the structure relaxed from parallel spins. With the full k-points, and relaxed only where that promised a gain, the best other state lies 0.1 meV per Np lower. That is so slight that parallel spins are shown by convention. In the rougher runs, an opposed order at +0.2 meV per Np has a gap in r²SCAN+rVV10 that is 0.25 eV wider than parallel spins'. The list leaves out the state without moments, which lies at +2370.", "The crystal's relaxation moved far from the starting structure.", "The gap can differ in other magnetic orders that lie close in energy.", "The f electrons can settle in several states here, and a plain start needn't reach the lowest. So after a first relaxation and search of the magnetic orders, the DFT code searched for it, on coarse settings and with no symmetry imposed. The r²SCAN+rVV10 structure and order were then found again, starting from that search's orbitals, which have less symmetry than the structure that is given, as the final ones may. A lower state may still exist, as in a larger cell. The starts and orders that this record tells of are the second search's. Each search of the orbitals was also tried with a negligible U, of 10⁻⁶ eV, which can change where it ends. The crystal isn't compared with competing phases, since their orbitals weren't searched in that way. The ground state wasn't run with spin–orbit coupling."]}}